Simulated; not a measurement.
{"formula": "CsNdS2", "space_group": "P6_3/mmc", "property": "infrared spectrum", "method": {"name": "r²SCAN+rVV10, from the harmonic vibrations at Γ and the Born charges, with the response to a field in r²SCAN", "program": "our DFT code", "known_error": "In our tests of r²SCAN on 200 measured infrared and Raman lines of 41 crystals, half of the frequencies were within 1.6% and nine in ten within 7%, soft ones worst, but no intensity was compared with a measurement; none of those tests used our PAW files with 4f in the core."}, "notes": ["By symmetry, the optical modes are A1g + E1g + 2E2g, seen in Raman spectra alone; 2A2u + 2E1u, seen in infrared spectra alone; and 2B1g + 2B2u + 2E2u, seen in neither.", "Only a few kinds of bond are examined in naming a mode's motion, so it may also stretch others.", "The lines are at their harmonic, transverse frequencies. Stability away from Γ wasn't calculated. Intensities are areas, averaged over directions and for a mole of the formula as it's written. A relative one has the largest as 100, and is null where symmetry forbids the line. Brackets give the direction of the field that is absorbed. Only the main shares of the kinetic energy are given.", "The remaining notes are on the crystal's structure and ground state.", "Nd is calculated as trivalent, with its 4f electrons held in the core, so their moment and levels are left out. Its PAW file is pslibrary's, regenerated with an added f projector that was set by agreement with VASP.", "The gap in r²SCAN+rVV10 is usually too narrow, but the 4f levels that are left out, above all Pr's and Tb's, can really lie inside a wide gap, and make the real one narrower still."], "values": {"infrared_active_lines": 4, "strongest_line_cm-1": 167, "its_intensity_km_per_mol": 1213, "total_intensity_km_per_mol": 1549, "highest_polar_longitudinal_frequency_cm-1": 283, "lines": [{"frequency_cm-1": 39, "symmetry": "E2u", "relative_intensity": null, "raman_active": false, "kinetic_energy": "Nd 76%, S 24%"}, {"frequency_cm-1": 49, "symmetry": "E2g", "relative_intensity": null, "raman_active": true, "kinetic_energy": "Cs 99%"}, {"frequency_cm-1": 62, "symmetry": "E1u (⊥ c)", "relative_intensity": 0, "raman_active": false, "kinetic_energy": "Cs 60%, Nd 36%"}, {"frequency_cm-1": 75, "symmetry": "B2u", "relative_intensity": null, "raman_active": false, "kinetic_energy": "Nd 77%, S 23%"}, {"frequency_cm-1": 88, "symmetry": "B1g", "relative_intensity": null, "raman_active": false, "kinetic_energy": "Cs 97%"}, {"frequency_cm-1": 106, "symmetry": "A2u (∥ c)", "relative_intensity": 5, "raman_active": false, "kinetic_energy": "Cs 61%, Nd 25%"}, {"frequency_cm-1": 165, "symmetry": "E2u", "relative_intensity": null, "raman_active": false, "kinetic_energy": "S 76%, Nd 24%", "motion": "stretches Nd–S"}, {"frequency_cm-1": 167, "symmetry": "E1u (⊥ c)", "relative_intensity": 100, "raman_active": false, "kinetic_energy": "S 76%, Nd 22%", "motion": "stretches Nd–S"}, {"frequency_cm-1": 206, "symmetry": "E1g", "relative_intensity": null, "raman_active": true, "kinetic_energy": "S 100%", "motion": "stretches Nd–S"}, {"frequency_cm-1": 207, "symmetry": "E2g", "relative_intensity": null, "raman_active": true, "kinetic_energy": "S 99%", "motion": "stretches Nd–S"}, {"frequency_cm-1": 225, "symmetry": "A2u (∥ c)", "relative_intensity": 23, "raman_active": false, "kinetic_energy": "S 67%, Nd 33%", "motion": "stretches Nd–S"}, {"frequency_cm-1": 263, "symmetry": "A1g", "relative_intensity": null, "raman_active": true, "kinetic_energy": "S 100%", "motion": "stretches Nd–S"}, {"frequency_cm-1": 267, "symmetry": "B1g", "relative_intensity": null, "raman_active": false, "kinetic_energy": "S 97%"}, {"frequency_cm-1": 280, "symmetry": "B2u", "relative_intensity": null, "raman_active": false, "kinetic_energy": "S 77%, Nd 23%", "motion": "stretches Nd–S"}]}, "structure": {"cell": {"a": 4.204, "c": 16.089}, "sites": [["Cs", "2c", "1/3", "2/3", 0.25], ["Nd", "2a", 0, 0, 0], ["S", "4f", "1/3", "2/3", 0.5946]], "relaxed_in": "r²SCAN+rVV10", "starting_structure": "a calculated one from the Materials Project"}, "ground_state": {"method": "r²SCAN+rVV10", "program": "our DFT code", "energy_above_hull_meV_per_atom": 0, "magnetic_order_without_4f_moments": "none"}, "notes_on_the_results": {"notes": ["The Born charges, as means over directions and each element's atoms, are 1.38 for Cs, 3.71 for Nd and −2.55 for S. A line's dipole needn't follow from the mean Born charges, since their principal values run from 1.05 to 2.05 for Cs and from 2.19 to 4.47 for Nd."]}, "run_times": {"this_property": ["Our DFT code, r²SCAN+rVV10 finite-difference Γ-point phonons with their ground state (8 atoms, 98 k-points): 2.4 min on 16 vCPUs (Intel Xeon).", "Our DFT code, r²SCAN DFPT permittivity and Born charges with their ground state (8 atoms, 98 k-points, 128-point k-mesh for the field's response in a reduced basis, 288-point k-mesh for the sum of the electric susceptibility): 87 s on 4 vCPUs (AMD EPYC 9R45).", "Together these used 44 vCPU-minutes."]}}